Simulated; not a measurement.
{"formula": "CsSrBi", "space_group": "P4/nmm", "property": "refractive index and optical absorption", "method": {"name": "r²SCAN with spin–orbit coupling, by independent particles, with the shift that would give HSE06's gap without the coupling, and without excitons, local fields or phonons", "program": "dft", "known_error": "In our tests it missed 15 measured gaps of compounds of Tl, Pb or Bi by 0.4 eV on average, mostly too low, and eight refractive indices were 4% too high."}, "notes": ["Each transition is smeared by 0.1 eV, which limits how well an onset is placed.", "The remaining notes are on the crystal's structure and ground state.", "Without spin–orbit coupling, the gap in r²SCAN+rVV10 of a compound of Pb, Bi or Po can be far wider than the real one, as it is in PbTe and Bi₂Te₃.", "With spin–orbit coupling a gap in r²SCAN+rVV10 is usually too narrow, so it needn't be nearer the real one than the gap without."], "caution": "Some of these results are doubtful; see the notes after them.", "values": {"refractive_index_at_long_wavelengths": 2.62, "electronic_permittivity": 6.88, "refractive_index_at_589_nm": 3.28, "refractive_index_at_589_nm_by_polarisation": {"across c": 3.3, "along c": 3.23}, "birefringence_at_long_wavelengths": 0.006, "birefringence_at_589_nm": 0.067, "abbe_number": null, "onset_of_direct_absorption_at_1_per_μm_eV": 1.44, "onset_above_band_gap_eV": 0.41, "onset_of_direct_absorption_at_10_per_μm_eV": 1.95, "direct_absorption_at_589_nm_per_μm": 14, "efficiency_of_an_ideal_solar_cell_0.5_μm_thick_by_direct_absorption_percent": 21.6}, "structure": {"origin_choice": 2, "cell": {"a": 5.741, "c": 8.947}, "sites": [["Cs", "2c", 0.25, 0.25, 0.3687], ["Sr", "2a", 0.75, 0.25, 0], ["Bi", "2c", 0.25, 0.25, 0.8012]], "relaxed_in": "r²SCAN+rVV10", "starting_structure": "a calculated one from the Open Quantum Materials Database"}, "ground_state": {"method": "r²SCAN+rVV10", "program": "dft", "energy_above_hull_meV_per_atom": 0, "magnetic_order": "none"}, "notes_on_the_results": {"notes": ["Every transition is moved up by 0.10 eV, which without the coupling would make the least direct gap 1.46 eV, as in HSE06. The coupling narrows r²SCAN's least direct gap by 0.40 eV, to 0.96 eV, which the shift makes 1.05 eV. It narrows r²SCAN's band gap by 0.36 eV, and the same change turns the 1.40 eV in HSE06 into 1.03 eV.", "Direct absorption that is under 1 per μm, but can still matter in a thick piece, begins at the least direct gap of 1.05 eV.", "Some polarisation reaches 1 per μm at 1.41 eV, and at 1.52 eV all of them do, a spread of 0.11 eV. By axis, it is first reached at 1.41 eV across c and 1.52 eV along c.", "Up to 8 eV, the mean ε₂, smoothed by 0.1 eV, has a peak of 9.7 at 2.7 eV.", "Light of 589 nm lies above the direct gap, so the index there is the real part of a complex one, which we haven't tested and which can change fast with the wavelength. The mean index rises by 0.1670 from 656 to 486 nm, for an Abbe number of 13.6, which doesn't count, since the crystal absorbs at or near those wavelengths.", "Sunlight (AM1.5G) offers 46.5 mA/cm² above the band gap of 1.03 eV, of which a film 500 nm thick on a mirror, with no reflection at its front, absorbs 32.0. With only the radiative loss of a perfect absorber with that gap, a film's efficiency would be 21.6%.", "Without the coupling, by the same functional and shift, absorption would reach 1 per μm at 1.78 eV, which is 0.38 eV above its band gap of 1.40 eV; the spread between polarisations would be 0.13 eV; at 589 nm the absorption would be 6.7 per μm and the index 3.37; a film's efficiency would be 20.9%."]}, "run_times": {"this_property": ["r²SCAN single point, 2 runs (6 atoms): 6 s (36 k-points) and 10 s (150 k-points) on 4 vCPUs (Intel Xeon).", "r²SCAN single point with band energies, 2 runs (6 atoms, 36 k-points): 10 s (bands at 22 k-points) and 25 s (bands at 65 k-points) on 4 vCPUs (Intel Xeon).", "HSE06 single point with band energies (6 atoms, 75 k-points, bands at 5 k-points): 10 s on 16 vCPUs (AMD EPYC).", "r²SCAN+SOC single point with band energies (6 atoms, 36 k-points, with a search for the band edges over many further k-points): 15 s on 16 vCPUs (Intel Xeon).", "r²SCAN+SOC single point with independent-particle optics (6 atoms, 72 k-points, 4,608-point k-mesh for the optics, 186 bands): 4.5 min on 16 vCPUs (AMD EPYC).", "r²SCAN single point with independent-particle optics (6 atoms, 72 k-points, 4,608-point k-mesh for the optics, 93 bands): 59 s on 16 vCPUs (Intel Xeon).", "r²SCAN single point with independent-particle optics (6 atoms, 64 k-points, 93 bands, k·p interpolation between the k-points): 70 s on 4 vCPUs (Intel Xeon).", "Together these used 1.7 vCPU-hours."]}}